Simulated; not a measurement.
{"property": "binding of a point defect to a dislocation", "host": "GaP", "host_structure": "zinc-blende", "dislocation": "perfect screw dislocation", "burgers_vector": "1/2⟨110⟩, 3.86 Å long", "line": "⟨110⟩", "form": "glide set, reconstructed with a double period, which in r²SCAN lies 0.04 eV/Å above the lowest form found", "defect": "Ge in place of P", "series": ["Substitutes for P, and its vacancy, at the perfect screw dislocation (glide set) in GaP, by defect", "Ge in place of P at the dislocations of GaP, by dislocation"], "definition": "The defect's energy in the perfect crystal less that at its best place found at the core, each over the same cell without it, so that a positive value means attraction. The defect is defined by the atoms added and removed, and may take any shape. The main value has the Fermi level at the middle of each method's own gap, and on each side the charge that HSE06 makes stable there, among those found. The cores' own bands keep their filling.", "cell": "A periodic cell of 576 atoms, 15.4 Å long along the line, has two straight dislocations of opposite sign. Each lies 19 Å from the nearest other, and the cell was strained to cancel its mean stress, except along the line. They were begun undissociated, and the cell is too small for widely split partials. One dislocation takes the defect.", "method": "Plane-wave PAW DFT in our DFT code, at 0 K, with no vibrations or spin–orbit coupling. Every run has a cutoff of 330 eV (the middle of its fade, and below the program's default for many elements) and Gaussian smearing of 0.01 eV. r²SCAN relaxed the structures, at its own lattice. The values in HSE06 and a dielectric-dependent r²SCAN hybrid (10.7% exact exchange, which is 1/ε∞ in r²SCAN) are single points on those. Each supercell's energy follows our DFT code's search for lower electronic states, magnetic ones included. The reference is a perfect supercell of 576 atoms with the same length along the line. Forces are under 0.02 eV/Å, at the k-point (¼, ¼, ¼). Charged cells have Kumagai and Oba's correction, with r²SCAN's static permittivity (a mean of 11.4), and the two cells are aligned by the potential at the atoms farthest from the cores. A charge counts only where our own test finds its carriers bound to the defect, and not spread through the cell or along a core. A carrier that only a hybrid's own relaxation would trap is missed.", "search": "At the core the learned potential PET-MAD made 63 relaxations, from unlike sites and from random leaps. At each charge of the main search another learned potential relaxed 43 starts. DFT relaxed 25 structures: the lowest of those and some sites picked for their strain or bonding, and at other charges its own lowest and some with a bond opened. The perfect crystal was searched likewise, with 5 in DFT.", "known_errors": "This kind of calculation missed its small check against measurements. In Si, r²SCAN binds neutral O 44% and neutral B 90% more strongly than measured, and neutral Au 53% more weakly, though measurements average over sites. A weaker check of sites, mostly against images of nitride alloys, passed with 9 of 10: in eight cases in GaN, AlN and diamond (four from one experiment) r²SCAN puts the solute on the observed side of the core, as its size alone would, and in GaN it picks the dislocation that gathers more Al, but not the one that gathers more Mg. Binding energies in other hosts, and the charge levels, are unchecked. In 15 repeats, a cell with 1.8 times the atoms changed r²SCAN's binding by 0.025 eV (3%) on average, and by up to 0.08 eV (20%) for a charged dopant in GaAs. In 5, a longer line changed it by 0.016 eV (1%) on average. In 29 random cases, two searches from different seeds, one twice as wide and neither with exchanges of atoms, gave main values within 0.05 eV in 25. For a vacancy and an interstitial in SiC they differed by 0.6 and 0.7 eV (19 and 66%). In 6 cases the energy at some charge differed by over 0.1 eV, so the other charges and the levels are less sure. On 67 bindings in 14 semiconductors, r²SCAN in VASP differed by 0.024 eV (2%) on average, and at most by 0.18 eV (43%), for Cu in InP. That leaves out five in which VASP ended in another spin state, and those in which it gave no value. In 58 tests of r²SCAN, PBEsol and RPBE on small cells, these settings gave forces within 0.5% of those at 600 eV with the default cores.", "charge": {"at_the_core": -1, "in_the_perfect_crystal": -1}, "binding_energy_eV": {"r²SCAN": 0.7, "HSE06": 0.73, "dielectric-dependent r²SCAN hybrid": 0.72}, "agreement": "All find attraction. They span 0.03 eV, or 4% of their mean size.", "by_charge": {"+3": {"r²SCAN at the core": "3 Ga + 1 P at 2.35–2.49 Å, 0.0 μB, but not stable while the clean core is neutral, so the core itself may hold these carriers", "r²SCAN in the perfect crystal": "leaves holes in a band"}, "+2": {"r²SCAN at the core": "3 Ga + 1 P at 2.35–2.48 Å, 1.0 μB, but not stable while the clean core is neutral, so the core itself may hold these carriers", "r²SCAN in the perfect crystal": "not calculated"}, "+1": {"r²SCAN at the core": "3 Ga + 1 P at 2.33–2.48 Å, 0.0 μB", "r²SCAN in the perfect crystal": "4 Ga at 2.38–2.45 Å, 0.0 μB", "binding_eV": {"r²SCAN": 1.45}}, "0": {"r²SCAN at the core": "3 Ga + 1 P at 2.39–2.54 Å, 1.0 μB", "r²SCAN in the perfect crystal": "4 Ga at 2.38–2.43 Å, 1.0 μB", "binding_eV": {"r²SCAN": 0.85}}, "−1": {"r²SCAN at the core": "3 Ga + 1 P at 2.37–2.45 Å, 0.0 μB", "r²SCAN in the perfect crystal": "4 Ga at 2.37 Å, 0.0 μB", "binding_eV": {"r²SCAN": 0.7, "HSE06": 0.73}}, "−2": {"r²SCAN at the core": "changes the other dislocation's bonds, probably by passing carriers to it", "r²SCAN in the perfect crystal": "not calculated"}}, "charge_levels": {"about": "Transitions between the charges that count, in eV above the perfect crystal's valence edge, so with no shallow, hydrogen-like ones. HSE06 has only the charges that r²SCAN makes stable, or nearly so, in or near its gap, at the core or in the crystal. The core's are given only within the window in which the clean core stays neutral, as judged by the clean array's bands and by opening a bond to trap two carriers. Here it's narrowed by a deeper trap, which separate runs found by relaxing a guest's charged form without the guest.", "r²SCAN": {"crystal's_gap": 1.85, "in_the_perfect_crystal": {"0/−1": 0.12}, "window": [0.16, 1.29], "at_the_core": {"+1/−1": 0.42}, "binding_eV_with_the_Fermi_level_at_the_window's_ends": [1.22, 0.7]}, "HSE06": {"crystal's_gap": 2.23, "in_the_perfect_crystal": {"0/−1": 0.22}, "window": [0.4, 1.68], "at_the_core": {"+1/−1": 0.73}, "binding_eV_with_the_Fermi_level_at_the_window's_ends": [1.4, 0.73]}}, "by_place": {"about": "r²SCAN's binding at each unlike place that it relaxed, with the charge −1 there and in the perfect crystal.", "columns": ["x from the core's middle (Å)", "y", "the clean site's volume (% over the crystal's)", "nearest atoms", "binding (eV)"], "rows": [[0.5, -0.4, 1.3, "3 Ga + 1 P at 2.37–2.45 Å", 0.7], [0.5, -0.3, 1.1, "3 Ga + 1 P at 2.37–2.45 Å", 0.69], [1.5, -3.3, 2.4, "4 Ga at 2.39–2.42 Å", 0.37], [-1.0, 2.9, 4.9, "4 Ga at 2.37–2.42 Å", 0.04], [-9.6, -9.6, 0.1, "4 Ga at 2.37–2.38 Å", 0.01, "between the dislocations"], [3.9, -0.3, -4.0, "4 Ga at 2.33–2.40 Å", -0.07], [-3.2, -0.2, -0.3, "4 Ga at 2.36–2.41 Å", -0.08]]}, "structures_in_r²SCAN": {"about": "Of the main states. Atoms are given in Å from the guest, with z along the line, and at the core y normal to {111}. The crystal's nearest neighbours are 2.36 Å apart. A Löwdin charge depends on its basis, and suits only a comparison of the two places.", "clean_core": {"period_ang": 7.71, "in_7.71_ang_of_line": {"rings_of_3_4_5_or_7_atoms": {"5": 4, "7": 8}, "atoms_without_their_four_usual_neighbours": {"Ga bonded to 1 Ga and 3 P": 2, "P bonded to 3 Ga and 1 P": 2}}, "shortest_and_longest_bonds_ang": {"Ga–P": [2.3, 2.52], "P–P": [2.3, 2.3], "Ga–Ga": [2.62, 2.62]}, "least_and_greatest_bond_angle_deg": [91, 127]}, "at_the_core": {"ang_from_the_core's_middle": 0.6, "clean_site's_Voronoi_volume_percent_over_the_crystal's": 1.3, "clean_site's_neighbours": {"Ga": 3, "P": 1}, "electron's_potential_energy_at_the_clean_site_over_the_far_atoms'_eV": -0.54, "nearest_atoms": "3 Ga + 1 P at 2.37–2.45 Å", "ang_off_its_site": 0.06, "host_atoms_that_moved_over_0.3_bonds": 0, "Lowdin_charge_e": -0.04, "moment_added_to_the_cell_muB": 0.0, "charge_correction_eV": 0.06, "atoms": ["Ge 0.00 0.00 0.00", "Ga -0.06 -2.36 0.29", "Ga -1.61 1.11 1.36", "P 0.03 0.01 -2.43", "Ga 2.07 0.88 0.97", "P 3.39 0.08 -0.90", "Ga 2.17 0.90 -2.71", "P -1.47 3.36 0.47", "P 1.13 -3.19 -1.53", "P -2.32 -2.98 -0.26", "P -3.73 0.20 1.08", "P 1.02 -2.98 2.36", "Ga -0.05 -2.21 -3.37", "Ga 0.77 4.05 -0.06", "P 1.98 3.22 1.71", "Ga 3.30 -2.27 -1.22", "Ga -1.50 1.12 -3.80"]}, "in_the_perfect_crystal": {"nearest_atoms": "4 Ga at 2.37 Å", "ang_off_its_site": 0.0, "host_atoms_that_moved_over_0.3_bonds": 0, "Lowdin_charge_e": -0.18, "moment_added_to_the_cell_muB": 0.0, "charge_correction_eV": 0.07, "atoms": ["Ge 0.00 0.00 0.00", "Ga -1.12 0.79 -1.94", "Ga -1.12 0.79 1.94", "Ga 2.24 0.79 0.00", "Ga 0.00 -2.37 0.00", "P -0.01 0.01 -3.87", "P -0.01 0.01 3.87", "P 2.25 3.16 0.00", "P -2.23 -3.17 0.00", "P 3.37 0.01 1.93", "P 3.37 0.01 -1.93", "P -1.13 3.16 1.95", "P -3.36 0.01 -1.95", "P -1.13 3.16 -1.95", "P -3.36 0.01 1.95", "P 1.12 -3.18 -1.93", "P 1.12 -3.18 1.93"]}}, "run_times": ["r²SCAN relaxation of the host alone in the dipole's cell, with a search for lower electronic states, in our DFT code (576 atoms): 46 s on one H200.", "a search of a defect's sites and shapes, with the learned potential PET-MAD, 2 runs (576 atoms): 154 to 170 s each on 16 vCPUs (AMD EPYC, Intel Xeon).", "r²SCAN relaxation of the defect in the dipole's cell, with a search for lower electronic states, in our DFT code, 11 runs (576 atoms): 42 to 182 s each on one H200.", "r²SCAN relaxation of the defect in the dipole's cell, with a search for lower electronic states, in our DFT code, 14 runs (576 atoms): 43 to 138 s each on one H100.", "relaxations with a learned potential, and not DFT, 10 runs (576 atoms): 4 to 13 s each on one shared H100.", "r²SCAN relaxation of the host after the guest has left, in the dipole's cell, with a search for lower electronic states, in our DFT code (576 atoms): 50 s on one H200.", "r²SCAN relaxation of the host after the guest has left, in the dipole's cell, with a search for lower electronic states, in our DFT code, 3 runs (576 atoms): 56 to 69 s each on one H100.", "HSE06 single point of the defect in the dipole's cell, with a search for lower electronic states, in our DFT code (576 atoms): 87 s on one H100.", "HSE06 single point of the host alone in the dipole's cell, with a search for lower electronic states, in our DFT code (576 atoms): 79 s on one H200.", "HSE06 single point of the defect in the dipole's cell, with a search for lower electronic states, in our DFT code, 2 runs (576 atoms): 81 to 88 s each on one H200.", "r²SCAN relaxation of carriers that the clean core traps, in the dipole's cell, with a search for lower electronic states, in our DFT code, 4 runs (576 atoms): 43 to 82 s each on one H200.", "HSE06 single point of carriers that the clean core traps, in the dipole's cell, with a search for lower electronic states, in our DFT code (576 atoms): 101 s on one H100.", "HSE06 single point of carriers that the clean core traps, in the dipole's cell, with a search for lower electronic states, in our DFT code, 2 runs (576 atoms): 78 to 92 s each on one H200.", "dielectric-dependent r²SCAN hybrid single point of the defect in the dipole's cell, with a search for lower electronic states, in our DFT code (576 atoms): 114 s on one H200.", "dielectric-dependent r²SCAN hybrid single point of the host alone in the dipole's cell, with a search for lower electronic states, in our DFT code (576 atoms): 114 s on one H200.", "r²SCAN relaxation of the host alone in the perfect supercell, with a search for lower electronic states, in our DFT code (576 atoms): 35 s on one H200.", "r²SCAN relaxation of the defect in the perfect supercell, with a search for lower electronic states, in our DFT code, 4 runs (576 atoms): 44 to 85 s each on one H200.", "r²SCAN relaxation of the defect in the perfect supercell, with a search for lower electronic states, in our DFT code (576 atoms): 72 s on one H100.", "HSE06 single point of the defect in the perfect supercell, with a search for lower electronic states, in our DFT code, 3 runs (576 atoms): 83 to 240 s each on one H200.", "HSE06 single point of the host alone in the perfect supercell, with a search for lower electronic states, in our DFT code (576 atoms): 79 s on one H200.", "dielectric-dependent r²SCAN hybrid single point of the defect in the perfect supercell, with a search for lower electronic states, in our DFT code (576 atoms): 116 s on one H200.", "dielectric-dependent r²SCAN hybrid single point of the host alone in the perfect supercell, with a search for lower electronic states, in our DFT code (576 atoms): 112 s on one H200."]}